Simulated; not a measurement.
{"formula": "Ra2Pu2O7", "space_group": "Imma", "property": "orbital make-up of the electronic states", "method": {"name": "r²SCAN+U (U = 1 eV on Pu), with Löwdin's projections of the states", "program": "dft", "known_error": "We haven't tested it with a U on an f shell, and without a U another choice of orbitals often changes a share by 10 to 60% of itself, and typically moves a centre by 0.1 eV, or by 0.3 for an early metal's d and 0.7 for a metal's p."}, "notes": ["The DFT code projects the states on free atoms' orbitals, made orthogonal by Löwdin's method, and our own script averages over energy, so counts and shares are approximate.", "A shell's centre is the mean energy of the middle 80% of its filled states, over all its element's atoms, and its marks are the means around their 10% and 90% points. Its count includes its share of the bonds, so a formally empty shell has one too.", "What a shell has below the lowest energy that is counted, as in the 2s bands of N, O and F, is left out, so its count can be short.", "Energies are from the valence-band top, and states are counted down to −12 eV. A shell may have gaps between its marks, so its centre is a mean and needn't be a level. Weight in a distant band can pull a mark far out, and the centre too.", "The U lowers the filled states of the shell that it acts on and raises the empty ones, so these figures depend on its size.", "In reality the 5f states of Pu are much changed by spin–orbit coupling and by correlation, which are left out, so their figures are only a rough guide.", "The shares of the highest filled and the lowest empty state are means over any states that are degenerate with them. Those within 0.3 eV can differ, since a flatter band nearby can outweigh that state.", "The rest of the states lies in shells that aren't named, such as most elements' outer s, or in no orbital, as between the atoms. Most metals' empty p shells aren't projected on, so their neighbours' counts and shares take in part of that weight.", "The empty d shell of Ra is projected on for the shares, and not for the counts.", "The d shells of Ra and Pu are wide enough to take in part of the neighbours' states, so their weight in the filled states can be too high.", "The remaining notes are on the crystal's structure and ground state.", "Nearly all the compounds of Ra from which the hull is built are copies of like elements' compounds, so a missing competing phase is likelier than usual.", "r²SCAN+U can choose the wrong magnetic order, or give one to a crystal that really has none."], "caution": "The crystal's structure or ground state is in some doubt; see the notes after the results.", "structure": {"cell": {"a": 8.241, "b": 11.352, "c": 8.299}, "sites": [["Ra", "4a", 0, 0, 0], ["Ra", "4c", 0.25, 0.25, 0.25], ["Pu", "4b", 0, 0, 0.5], ["Pu", "4d", 0.25, 0.25, 0.75], ["O", "4e", 0, 0.25, 0.8416], ["O", "8h", 0, 0.0916, 0.2918], ["O", "16j", 0.2026, 0.1194, 0.5707]], "relaxed_in": "r²SCAN+U (U = 1 eV on Pu)", "starting_structure": "a guess, made by putting other elements into another crystal's structure, with its cell estimated from like compounds, by learned potentials and a fit to DFT's volumes"}, "values": {"filled_shells": {"Pu 6d": {"electrons_per_atom": 1.6, "centre_eV": -3.35, "lower_mark_eV": -5.1, "upper_mark_eV": -2.2}, "Pu 5f": {"electrons_per_atom": 4.6, "centre_eV": -1.93, "lower_mark_eV": -3.2, "upper_mark_eV": -0.5}, "O 2p": {"electrons_per_atom": 4.8, "centre_eV": -2.48, "lower_mark_eV": -3.9, "upper_mark_eV": -1.0}}, "shares_within_0.3_eV_of_the_valence_band_top_percent": {"Pu 5f": 47, "O 2p": 47, "Ra 6d": 2, "the rest": 4}, "shares_within_0.3_eV_of_the_conduction_band_bottom_percent": {"Pu 5f": 92, "O 2p": 5, "the rest": 2}, "shares_of_the_highest_filled_state_percent": {"O 2p": 53, "Pu 5f": 42, "the rest": 5}, "shares_of_the_lowest_empty_state_percent": {"Pu 5f": 85, "O 2p": 8, "Ra 6d": 2, "the rest": 5}, "other_spins_edge_below_the_valence_band_top_eV": 0.96, "other_spins_edge_above_the_conduction_band_bottom_eV": 0.61, "top_and_bottom_have_opposite_spins": false}, "ground_state": {"method": "r²SCAN+U", "program": "dft", "energy_above_hull_meV_per_atom": 5, "magnetic_order": "ferromagnetic"}, "notes_on_the_results": {"notes": ["The remaining notes are on the crystal's structure and ground state.", "The ground state's moments on plutonium are the spins alone, without the orbital moments that spin–orbit coupling brings. The real moments on plutonium, and their order, may be quite different, or they may vanish.", "The electrons with a U may settle in several states, and this is the lowest that a search found in this cell."]}, "run_times": {"this_property": ["r²SCAN+U single point with density of states, 2 runs (22 atoms, 5×5×5 k-mesh, 10×10×10 k-mesh for the density of states, spin-polarised): 5.2 to 6.2 min each on 16 vCPUs (Intel Xeon).", "Of these, the runs added for the analysis of the shells (methods run: r²SCAN+U) used 99 vCPU-minutes.", "Of these, the runs added for the analysis of the band edges (methods run: r²SCAN+U) used 83 vCPU-minutes.", "A calculation may also rest on runs that weren't added for it."]}}